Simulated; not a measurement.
{"formula": "Pr2O2Te", "space_group": "I4/mmm", "property": "point defect", "of": {"defect": "O vacancy"}, "method": {"name": "HSE06 supercell at one k-point, with the atoms held where r²SCAN left them after a search in PBEsol, and corrected for its size", "program": "VASP 6.6.1, with our DFT code for the band gap and the permittivities, and pydefect 0.10.1 for the correction", "known_error": "Seven anion vacancies' levels were 0.5 eV from measured ones on average."}, "notes": ["Charges from +2 to 0 were calculated, in a supercell of 60 atoms whose images lie 11.6 Å apart. There, at one mean-value k-point, away from Γ, VASP relaxed six defect structures with PBEsol, and then, with r²SCAN, the best at each charge that the defect held. A relaxation stops, often at its first step in the second functional, once it is predicted to gain under 4 meV more in the first or 8 meV in the second, and that gain is counted. One that runs out of steps may have up to 50 meV left. The size correction (after Kumagai and Oba) uses a static permittivity of 14 to 23 by axis.", "The remaining notes are on the crystal's structure and ground state.", "Pr is calculated as trivalent, with its 4f electrons held in the core, so their moment and levels are left out. Its PAW file is pslibrary's, regenerated with an added f projector that was set by agreement with VASP.", "Pr's filled 4f level can really lie above the anions' bands, and narrow the gap greatly.", "The gap in r²SCAN is usually too narrow, unless a real 4f level lies inside it.", "With spin–orbit coupling a gap in r²SCAN is usually too narrow, so it needn't be nearer the real one than the gap without.", "The ground state's values with spin–orbit coupling are our DFT code's without it, plus the changes that VASP finds in r²SCAN, since our DFT code can't add it with our PAW files that hold 4f electrons in the core."], "caution": "Some of these results are doubtful; see the notes after them.", "structure": {"cell": {"a": 4.097, "c": 13.063}, "sites": [["Pr", "4e", 0, 0, 0.3406], ["O", "4d", 0, 0.5, 0.25], ["Te", "2a", 0, 0, 0]], "relaxed_in": "r²SCAN", "starting_structure": "a measured one from the Crystallography Open Database"}, "values": {"host_band_gap_eV": 2.36, "stable_charges": [2, 1, 0], "further_charges_may_be_stable": true, "transition_levels": [{"charges": "+2/+1", "above_valence_band_eV": 0.71, "below_conduction_band_eV": 1.65}, {"charges": "+1/0", "above_valence_band_eV": 1.64, "below_conduction_band_eV": 0.72}]}, "ground_state": {"method": "r²SCAN", "program": "our DFT code", "energy_above_hull_meV_per_atom": 0, "magnetic_order_without_4f_moments": "none"}, "notes_on_the_results": {"notes": ["VASP then ran HSE06 on three of the defect's structures and on the perfect cell, with the atoms held. Those are the states that were stable in r²SCAN or might become so, and the hybrid hasn't tested any other charge. The valence-band top is the perfect cell's highest level, moved by r²SCAN's step from its k-point to the true top, and the gap of 2.4 eV is HSE06's by our DFT code. These values leave out spin–orbit coupling, which narrows the ground state's gap by 0.12 eV. The 4f electrons of Pr are held in the core, so any band edge, level or trapping that they would bring is left out.", "As the Fermi level rises through the gap, the defect's charge goes from +2 to +1, then 0. (+2/+1) lies 0.71 eV above the valence-band top and 1.65 eV below the conduction-band bottom. (+1/0) lies 1.64 eV above the valence-band top and 0.72 eV below the conduction-band bottom. No negative state was found to be stable in the gap.", "Counting from the valence-band top, the study from r²SCAN's energies, in the same gap, has (+2/+1) at 0.74 eV; (+1/0) at 1.72 eV.", "At a charge of +2, its 4 nearest Pr (at first 2.37 Å away) move about 0.25 Å outwards. At a charge of +1, with one unpaired electron and 91% of the atoms' spin on four Pr, its 4 nearest Pr (at first 2.37 Å away) move about 0.1 Å outwards. At a charge of 0, its 4 nearest Pr (at first 2.37 Å away) move about 0.05 Å outwards.", "No run was made at a negative charge, since the search stops where PBEsol shows no level of the defect's own for more electrons, so such a state isn't ruled out.", "The remaining notes are on the crystal's structure and ground state.", "The ground state's band edges weren't searched for again with spin–orbit coupling, so its gap with that may be too wide."]}, "run_times": {"this_property": ["Our DFT code, r²SCAN single point (5 atoms, 100 k-points): 9 s on 4 vCPUs (Intel Xeon).", "Our DFT code, HSE06 single point with band energies (5 atoms, 147 k-points, bands at 4 k-points): 44 s on 16 vCPUs (AMD EPYC).", "Our DFT code, r²SCAN single point with band energies (5 atoms, 147 k-points, bands at 4 k-points): 11 s on 4 vCPUs (Intel Xeon).", "Our DFT code, r²SCAN DFPT Γ-point phonons, permittivity and Born charges with their ground state (5 atoms, 147 k-points, 256-point k-mesh for the field's response in a reduced basis, 1,872-point k-mesh for the sum of the electric susceptibility): 3.2 min on 4 vCPUs (Intel Xeon).", "pydefect, finite-size charge corrections, 8 runs: 2 to 4 s each on 4 vCPUs, summing to 25 s.", "Its runs, timed or not, include those on the perfect crystal, and the semilocal search for the defect's structures."]}}